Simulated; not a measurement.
{"formula": "Ba2SrSi6O12N2", "space_group": "P-3", "property": "refractive index and optical absorption", "method": {"name": "r²SCAN by independent particles, moved to HSE06's gap, without excitons, local fields, phonons or spin–orbit coupling", "program": "dft", "known_error": "In our tests on 54 crystals with direct gaps over 1.2 eV, it missed the refractive index measured below the gap by 3% on average, while Abbe numbers were about a quarter too high, and absorption near the edge was often only half the measured."}, "notes": ["The onsets share the error of HSE06's gap. In our tests on 19 crystals other than halides to which it gave over 6 eV, HSE06 missed the measured gap, mostly an edge of absorption, by 0.65 eV on average, and was usually too narrow.", "The remaining notes are on the crystal's structure and ground state.", "The gap in r²SCAN is typically 20 to 30% too narrow, by our tests."], "structure": {"cell": {"a": 7.452, "c": 6.468}, "sites": [["Ba", "2d", "1/3", "2/3", 0.1065], ["Sr", "1a", 0, 0, 0], ["Si", "6g", 0.172, 0.4029, 0.6171], ["O", "6g", 0.0203, 0.324, 0.412], ["O", "6g", 0.0579, 0.3436, 0.8343], ["N", "2d", "1/3", "2/3", 0.5844]], "relaxed_in": "r²SCAN", "starting_structure": "a calculated one from the Open Quantum Materials Database"}, "values": {"refractive_index_at_long_wavelengths": 1.69, "electronic_permittivity": 2.86, "refractive_index_at_589_nm": 1.71, "refractive_index_at_589_nm_by_polarisation": {"across c": 1.7, "along c": 1.71}, "birefringence_at_long_wavelengths": 0.013, "birefringence_at_589_nm": 0.013, "abbe_number": 67, "onset_of_direct_absorption_at_1_per_μm_eV": 7.12, "onset_above_band_gap_eV": 0.78, "onset_of_direct_absorption_at_10_per_μm_eV": 8.03, "direct_absorption_at_589_nm_per_μm": 0, "efficiency_of_an_ideal_solar_cell_0.5_μm_thick_by_direct_absorption_percent": 0.0}, "ground_state": {"method": "r²SCAN", "program": "dft", "energy_above_hull_meV_per_atom": 0, "magnetic_order": "none"}, "notes_on_the_results": {"notes": ["Every transition is moved up by 1.03 eV, which makes the least direct gap 6.54 eV, as in HSE06. The band gap in HSE06 is 6.34 eV, and without phonons nothing is absorbed between the two.", "The transition across r²SCAN's least direct gap, at Γ, is weak: its Kane energy 2|p|²/m is 0.02 eV, as a mean over polarisations (0.00 across c and 0.05 along c). The first transition at that point whose mean Kane energy is 1 eV or more lies 0.55 eV higher.", "Direct absorption that is under 1 per μm, but can still matter in a thick piece, begins at the least direct gap of 6.54 eV.", "Some polarisation reaches 1 per μm at 7.10 eV, and at 7.51 eV all of them do, a spread of 0.41 eV. By axis, it is first reached at 7.10 eV across c and 7.51 eV along c.", "Up to 14 eV, the mean ε₂, smoothed, has peaks of 3.4 at 10.0 eV, 3.2 at 11.2 eV and 3.2 at 13.2 eV."]}, "run_times": {"this_property": ["HSE06 single point with band energies (23 atoms, 18 k-points, bands at 2 k-points): 35 s on 16 vCPUs (AMD EPYC).", "r²SCAN single point with independent-particle optics, 2 runs (23 atoms, 80 k-points): 19 s (1 k-point for the optics, 62 empty bands) and 9.9 min (87 empty bands) on 4 vCPUs (AMD EPYC).", "Together these used 50 vCPU-minutes."]}}